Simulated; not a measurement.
{"formula": "LiH", "space_group": "Fm-3m", "property": "point defect", "of": {"defect": "H vacancy"}, "method": {"name": "r²SCAN supercell at one k-point, searched from several starting structures in PBEsol, corrected for its size, and set against HSE06's band edges", "program": "VASP 6.6.1, with our DFT code for the band edges and the permittivity, and pydefect 0.10.1 for the correction", "known_error": "Seven anion vacancies' levels were 0.6 eV from measured ones on average; formation energies were 0.5 eV off for Schottky and Frenkel pairs, nearly all in halides, and a like calculation of neutral oxygen vacancies was 0.8 eV off."}, "notes": ["Charges from +1 to −1 were calculated, in a supercell of 96 atoms whose images lie 9.8 Å apart. There, at one mean-value k-point, away from Γ, VASP relaxed six defect structures with PBEsol, and then, with r²SCAN, the best at each charge that the defect held. A relaxation stops, often at its first step in the second functional, once it is predicted to gain under 4 meV more in the first or 8 meV in the second, and that gain is counted. One that runs out of steps may have up to 50 meV left. The size correction (after Kumagai and Oba) uses a static permittivity of 13.4.", "Aligned by the mean electrostatic potential, HSE06's valence-band top lies 0.40 eV below r²SCAN's, and its conduction-band bottom 0.07 eV below r²SCAN's, whose gap is 3.64 eV with the supercell's settings. Unless it is said below, a deep level stays put while those edges move, so its depth changes by that edge's shift.", "The remaining notes are on the crystal's structure and ground state.", "The gap in r²SCAN is typically 20 to 30% too narrow, by our tests."], "caution": "Some of these results are doubtful; see the notes after them.", "structure": {"cell": {"a": 4.005}, "sites": [["Li", "4a", 0, 0, 0], ["H", "4b", 0.5, 0.5, 0.5]], "relaxed_in": "r²SCAN", "starting_structure": "a measured one, of the deuterated compound, from the Crystallography Open Database"}, "values": {"host_band_gap_eV": 3.97, "stable_charges": [1, 0], "transition_levels": [{"charges": "+1/0", "above_valence_band_eV": 2.82, "below_conduction_band_eV": 1.15}], "formation_energy_with_fermi_level_at_valence_band_top_eV": {"+1": -2.21, "0": 0.61, "-1": 4.66}, "formation_energy_with_fermi_level_in_mid_gap_eV": -0.22, "growth_for_these_energies": {"favours_the_defect": "most", "chemical_potentials_from_elements_at_0_K_eV": {"H": -0.94}, "in_equilibrium_with": ["elemental Li"]}, "opposite_growth": {"chemical_potentials_from_elements_at_0_K_eV": {"H": -0.71}, "in_equilibrium_with": ["H₂ gas at 1000 K and 1 bar"], "adds_to_formation_energy_eV": 0.23}, "unpaired_electrons": {"+1": 0, "0": 1}, "capture_of_a_carrier": {"charge_before": 0, "captures": "hole", "zero_phonon_line_eV": 2.82, "relaxation_energy_eV": 0.9, "mean_phonon_energy_meV": 101, "huang_rhys_factor": 9.0, "classical_barrier_to_nonradiative_capture_eV": 1.01, "emission_peak_if_radiative_eV": 1.91, "emission_width_at_300_K_eV": 0.73}}, "ground_state": {"method": "r²SCAN", "program": "our DFT code", "energy_above_hull_meV_per_atom": 0, "magnetic_order": "none"}, "notes_on_the_results": {"notes": ["No negative state was found to be stable in the gap (though the crossing (0/−1) lies only 0.08 eV inside the conduction band).", "At a charge of +1, its 6 nearest Li (at first 2.00 Å away) move about 0.2 Å outwards. At a charge of 0, with one unpaired electron and 66% of the atoms' spin on six Li, its 6 nearest Li (at first 2.00 Å away) move about 0.05 Å outwards.", "At a charge of 0 the defect can capture a hole from the valence-band top, which frees 2.82 eV. The atoms then move, by 0.9 amu^½ Å in mass-weighted distance, and give 0.90 eV to phonons, so the emission peaks at 1.91 eV. Of that relaxation, 0.37 eV is the correction for the cell's size, mostly for the ions' polarisation beyond it. The motion and its forces are only those within the cell. By the forces that set off that motion, the phonons' mean energy is 101 meV, and so the Huang–Rhys factor is 9.0. That makes the band 0.71 eV wide at half its height in the cold, and 0.73 eV at 300 K. The two states' parabolas cross 1.0 eV up, which is the classical barrier to capture without light. Any error in HSE06's gap passes into these energies. Stiff modes rule the phonons' mean energy, so the Huang–Rhys factor is a lower bound. In our tests in GaN, this method's emission peaks were 0.15 to 0.9 eV too low.", "H₂ is taken as no richer than at 1000 K and 1 bar, and all else is at 0 K. With the Fermi level less than 2.21 eV above the valence-band top its energy is below zero, so it would form until it had pushed the Fermi level back.", "HSE06 often makes so wide a gap too narrow, by a few tenths of an eV or, in the widest, by over 2 eV, so levels may lie further from one edge or both than is given, and one just inside the true gap may be missed. The edges' error also passes into the formation energies of charged states, and of those with a shallow or localised carrier.", "The remaining notes are on the crystal's structure and ground state.", "Its volume ends 5% smaller than in the measured structure from which it began, which is beyond the usual error."]}, "run_times": {"this_property": ["Our DFT code, r²SCAN single point (2 atoms, 8×8×8 k-mesh): 3 s on 4 vCPUs (Intel Xeon).", "Our DFT code, HSE06 single point with band energies (2 atoms, 7×7×7 k-mesh, bands at 1 k-point): 3 s on 16 vCPUs (Intel Xeon).", "Our DFT code, r²SCAN single point with band energies (2 atoms, 10×10×10 k-mesh, bands at 4 k-points): 3 s on 4 vCPUs (Intel Xeon).", "Our DFT code, r²SCAN DFPT Γ-point phonons, permittivity and Born charges with their ground state (2 atoms, 8×8×8 k-mesh, 12×12×12 k-mesh for the density and further k-points of its own for the field's response): 8 s on 4 vCPUs (Intel Xeon).", "pydefect, finite-size charge corrections, 7 runs: 2 to 3 s each on 4 vCPUs, summing to 17 s.", "Its runs, timed or not, include those on the perfect crystal, and any on an element, but not those behind its hull of competing phases."]}}